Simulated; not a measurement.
{"material": "amorphous SiO₂/largely crystalline HfO₂ with an oxide layer of 75% Ga and 25% Sc", "family": "dipole layers between amorphous silica and largely crystalline hafnia", "design": {"dopant": "Sc", "codopant": "Ga", "share": 75}, "added_cations_1e14_per_cm2": {"Ga": 5.44, "Sc": 1.81}, "method": "Learned potentials made this structure. NEP89 quenched the two films, and PET-MAD relaxed them, and then, with every mass set to 25 u, melted the middle of the stack at 5000 K, held it at 3200 K for 4.5 ps, cooled it to 1400 K in 9 ps and then to 100 K, and relaxed it. r²SCAN at 500 eV (PAW, Γ point, dipole correction) then relaxed it for up to 12 steps, towards 0.12 eV/Å. Atoms tagged 0 stayed where the potentials put them, and those tagged 2 moved as one body. The undoped stacks' and crystalline oxides' values were calculated beforehand in the DFT code, with the same PAW files. A threshold shift is the vacuum step of a blank, which is the same stack with a layer of HfO₂, less this stack's.", "check_against_measurements": "This method missed its check: for six elements, differences between mean shifts were 0.32 V off, where 0.25 was allowed and predicting no change gives 0.44. That supports a large change's direction, and not its size. The other quantities are unchecked. No measured shift was compared for Ga. Measured with Sc alone, in other stacks: −0.05 V for a whole film of its oxide, with fixed charge taken out (Adachi et al., ECS Transactions 11(4), 157, 2007).", "limits": "There is no silicon channel, gate metal or fixed charge, and the layer was put at the interface by hand. The potentials have no explicit long-range electrostatics. PET-MAD's energies favour large dipoles more than r²SCAN's do, so it probably exaggerates differences between layers. The slab's free faces can set its gap. The melt's height is fixed by an assumed volume for each oxide, which the added thickness mostly repeats.", "note": "This is one small glass. Its step scatters from glass to glass by 0.6 to 1.2 V, depending on the layer, so only the mean of many is a prediction. A state's shares are as the DFT code divides it among the atoms, and another division would give other shares.", "zero_of_the_shifts": "The blank only adds HfO₂ to HfO₂, which should shift nothing, yet its vacuum step lies 0.26 ± 0.05 V from that of the stack with no layer, for an unknown cause. So the zero of these shifts is unsure by about that much, and those from the blank were mostly more negative than the measured ones.", "threshold_shift_of_all_cells_V": {"mean": 0.043, "standard_error": 0.068, "cells": 127, "mean_from_the_stack_with_no_layer": 0.308}, "r2SCAN": {"vacuum_step_hafnia_less_silica_eV": -1.317, "slab_gap_eV": 3.705, "highest_filled_state_shares": {"Si": 0.0, "O": 0.95, "Hf": 0.04, "Ga": 0.0, "Sc": 0.0}, "lowest_empty_state_shares": {"Si": 0.02, "O": 0.47, "Hf": 0.07, "Ga": 0.26, "Sc": 0.18}, "threshold_shift_V": -0.209, "largest_force_left_eV_per_angstrom": 0.057, "dopants": {"Ga": {"effective_coordination_number": 3.88, "oxygen_bond_angstrom": 1.858, "share_of_its_oxygens_on_Si": 0.32, "share_of_its_oxygens_on_Hf": 0.63}, "Sc": {"effective_coordination_number": 5.09, "oxygen_bond_angstrom": 2.094, "share_of_its_oxygens_on_Si": 0.0, "share_of_its_oxygens_on_Hf": 1.0}}, "Si_O_Si_bridges": 44, "oxygens_on_one_Si": 8, "O_O_bonds": 0}, "structure_from_the_learned_potentials": {"cell_angstrom": [10.5, 10.5, 29.0], "elements": "Si Si O O Si O Si O Si Si O O O O O O Si O O Si O O Si O O O O O Si O O O O Si O O Si Si O O Si O Si Si O O Si Si O O O O O O Si O O O O O O O Si O O Si O Si Si O O Si O O O Hf Hf O Hf Hf O Hf Hf O O O O O O Hf O O O O O O O O O Hf Hf O O O Hf Hf O O O Hf O O O O Hf O Hf O O Hf Hf O Hf Hf Hf Hf O O O O O Hf O Hf O O O O O Hf O O O Hf Ga O O Ga O O O O Ga Ga Sc O Ga O Ga Sc O O O O", "tags": "10101111000111100010000110110000000110011110001110101001110001100001000111221222111212212211122122212112111212222121112212112121112222112121112211111111111111111111", "positions_angstrom": [[1.062, 1.999, 12.507], [3.743, 7.962, 6.346], [0.375, 5.899, 13.087], [6.683, 7.696, 8.241], [9.889, 4.62, 12.92], [1.187, 7.711, 9.74], [5.825, 9.739, 12.256], [2.699, 5.6, 9.364], [7.82, 4.75, 7.399], [2.595, 2.684, 7.676], [5.491, 1.182, 6.512], [1.703, 10.274, 15.968], [3.295, 5.013, 12.897], [5.013, 0.494, 12.984], [5.804, 9.896, 10.64], [7.615, 5.301, 8.918], [2.109, 6.927, 8.656], [10.08, 1.79, 8.512], [6.592, 6.665, 10.69], [6.416, 6.373, 9.126], [4.412, 10.348, 8.474], [3.906, 3.559, 7.995], [4.159, 0.345, 6.938], [7.428, 9.76, 12.592], [7.992, 7.285, 12.716], [9.396, 4.462, 7.236], [5.024, 3.018, 12.754], [4.281, 1.447, 10.648], [6.806, 7.455, 6.629], [1.114, 6.364, 7.524], [6.284, 1.548, 9.009], [2.072, 2.208, 9.112], [2.573, 7.153, 5.494], [4.028, 4.717, 9.116], [5.128, 5.672, 8.463], [0.565, 1.325, 11.117], [10.424, 8.739, 9.563], [6.64, 1.864, 7.443], [7.368, 5.939, 6.374], [0.671, 1.218, 13.854], [0.591, 0.876, 15.451], [0.394, 3.462, 12.386], [8.677, 8.723, 12.316], [9.496, 8.738, 6.701], [3.752, 9.564, 6.046], [1.523, 3.654, 7.002], [4.228, 1.731, 12.234], [0.761, 1.258, 9.517], [4.555, 4.368, 10.62], [0.493, 5.216, 5.306], [8.572, 4.933, 11.972], [6.892, 3.44, 7.166], [5.784, 0.346, 18.098], [9.544, 8.254, 8.262], [1.056, 6.641, 5.932], [2.682, 1.941, 12.597], [9.366, 8.771, 10.818], [0.713, 10.142, 9.281], [3.296, 7.754, 7.91], [2.926, 1.389, 6.785], [8.011, 1.134, 7.046], [9.847, 8.926, 13.391], [4.683, 4.532, 12.258], [10.473, 7.84, 5.749], [5.292, 7.533, 6.014], [9.605, 1.288, 7.018], [10.063, 10.273, 6.636], [5.211, 0.548, 9.686], [0.107, 3.94, 6.298], [7.954, 8.522, 6.159], [10.096, 2.412, 5.91], [7.312, 5.997, 12.004], [6.086, 4.042, 18.124], [5.774, 2.224, 19.92], [1.94, 4.078, 21.877], [8.66, 0.576, 23.259], [9.762, 4.163, 19.543], [4.658, 7.582, 21.683], [3.413, 0.579, 23.268], [6.074, 2.328, 22.158], [5.793, 5.804, 19.964], [4.308, 0.58, 19.535], [5.202, 7.496, 16.308], [9.911, 4.081, 21.673], [0.566, 2.469, 19.981], [9.91, 0.58, 21.676], [4.709, 2.332, 23.635], [3.714, 6.993, 17.56], [4.659, 0.582, 21.68], [0.827, 5.829, 22.158], [4.485, 9.274, 15.541], [4.219, 6.648, 14.858], [8.589, 9.288, 19.974], [9.908, 7.58, 21.674], [1.939, 7.581, 21.878], [0.665, 2.376, 16.242], [9.957, 2.331, 23.633], [7.517, 9.33, 23.682], [7.517, 5.824, 23.687], [7.223, 5.776, 18.333], [6.074, 9.329, 22.16], [0.584, 9.288, 20.098], [0.635, 5.91, 19.911], [2.267, 2.329, 23.694], [9.992, 7.677, 19.572], [7.229, 9.298, 18.619], [3.311, 9.33, 18.955], [2.268, 9.329, 23.693], [0.706, 4.204, 18.054], [3.412, 7.579, 23.27], [7.189, 0.578, 21.867], [4.659, 4.086, 21.683], [1.939, 0.579, 21.88], [6.671, 1.621, 16.135], [0.826, 2.328, 22.162], [5.702, 9.336, 20.08], [6.999, 2.206, 18.282], [8.563, 5.81, 19.806], [9.958, 9.325, 23.633], [8.663, 7.575, 23.259], [1.863, 2.412, 18.298], [7.516, 2.326, 23.682], [2.046, 5.862, 18.154], [4.415, 7.575, 19.56], [0.826, 9.328, 22.162], [10.295, 4.381, 16.094], [7.189, 4.079, 21.868], [8.519, 2.562, 19.468], [7.244, 9.097, 16.233], [3.194, 4.093, 18.002], [7.186, 7.577, 21.875], [3.412, 4.078, 23.269], [9.958, 5.826, 23.63], [8.662, 4.076, 23.258], [3.264, 5.896, 19.805], [0.94, 0.567, 18.34], [4.709, 5.83, 23.645], [9.403, 4.093, 14.388], [2.266, 5.829, 23.689], [4.48, 4.086, 19.543], [8.773, 4.534, 17.501], [6.908, 6.372, 16.26], [4.711, 9.331, 23.639], [6.072, 5.826, 22.166], [2.555, 5.827, 14.322], [6.012, 7.63, 18.272], [1.033, 7.745, 18.005], [0.189, 7.474, 14.011], [3.242, 2.306, 19.862], [9.644, 0.188, 15.588], [1.623, 5.313, 15.856], [8.57, 7.652, 18.012], [3.74, 8.349, 14.039], [8.361, 7.56, 16.135], [9.872, 0.544, 19.62], [2.044, 7.678, 14.032], [7.993, 0.34, 16.098], [9.83, 6.77, 15.512], [1.744, 9.497, 17.769], [4.823, 0.645, 16.27], [4.972, 8.462, 12.736], [3.519, 1.285, 17.561], [8.323, 0.487, 18.01], [6.02, 5.346, 12.724]]}, "structure_after_r2SCAN": {"cell_angstrom": [10.5, 10.5, 29.0], "elements": "Si Si O O Si O Si O Si Si O O O O O O Si O O Si O O Si O O O O O Si O O O O Si O O Si Si O O Si O Si Si O O Si Si O O O O O O Si O O O O O O O Si O O Si O Si Si O O Si O O O Hf Hf O Hf Hf O Hf Hf O O O O O O Hf O O O O O O O O O Hf Hf O O O Hf Hf O O O Hf O O O O Hf O Hf O O Hf Hf O Hf Hf Hf Hf O O O O O Hf O Hf O O O O O Hf O O O Hf Ga O O Ga O O O O Ga Ga Sc O Ga O Ga Sc O O O O", "tags": "10101111000111100010000110110000000110011110001110101001110001100001000111221222111212212211122122212112111212222121112212112121112222112121112211111111111111111111", "positions_angstrom": [[1.076, 2.136, 12.414], [3.743, 7.962, 6.346], [0.361, 6.044, 12.933], [6.683, 7.696, 8.241], [9.933, 4.728, 12.79], [1.195, 7.717, 9.739], [5.852, 9.794, 12.212], [2.7, 5.6, 9.364], [7.82, 4.75, 7.399], [2.595, 2.684, 7.676], [5.491, 1.182, 6.512], [1.847, 10.538, 15.84], [3.354, 5.07, 12.886], [5.021, 0.546, 12.927], [5.85, 9.92, 10.601], [7.615, 5.301, 8.918], [2.109, 6.927, 8.656], [10.08, 1.79, 8.512], [6.581, 6.703, 10.679], [6.416, 6.373, 9.126], [4.412, 10.348, 8.474], [3.906, 3.559, 7.995], [4.159, 0.345, 6.938], [7.447, 9.825, 12.562], [7.973, 7.335, 12.711], [9.396, 4.462, 7.236], [5.05, 3.045, 12.733], [4.272, 1.46, 10.61], [6.806, 7.455, 6.629], [1.114, 6.364, 7.524], [6.284, 1.548, 9.009], [2.072, 2.208, 9.112], [2.573, 7.153, 5.494], [4.028, 4.717, 9.116], [5.128, 5.672, 8.463], [0.558, 1.352, 11.096], [10.433, 8.741, 9.561], [6.64, 1.864, 7.443], [7.368, 5.939, 6.374], [0.647, 1.431, 13.78], [0.689, 1.121, 15.38], [0.438, 3.599, 12.194], [8.677, 8.763, 12.319], [9.496, 8.738, 6.701], [3.752, 9.564, 6.046], [1.523, 3.654, 7.002], [4.235, 1.783, 12.183], [0.764, 1.259, 9.505], [4.573, 4.366, 10.609], [0.493, 5.216, 5.306], [8.583, 4.998, 11.88], [6.892, 3.44, 7.166], [5.872, 0.633, 17.911], [9.544, 8.254, 8.262], [1.056, 6.641, 5.932], [2.694, 2.038, 12.525], [9.408, 8.786, 10.842], [0.72, 10.144, 9.273], [3.296, 7.754, 7.91], [2.926, 1.389, 6.785], [8.011, 1.134, 7.046], [9.787, 8.986, 13.457], [4.725, 4.562, 12.237], [10.473, 7.84, 5.749], [5.292, 7.533, 6.014], [9.605, 1.288, 7.018], [10.063, 10.273, 6.636], [5.212, 0.556, 9.671], [0.107, 3.94, 6.298], [7.954, 8.522, 6.159], [10.096, 2.412, 5.91], [7.323, 6.042, 11.977], [6.138, 4.347, 17.954], [5.866, 2.521, 19.732], [2.023, 4.391, 21.7], [8.743, 0.89, 23.082], [9.837, 4.448, 19.378], [4.741, 7.896, 21.506], [3.496, 0.892, 23.091], [6.157, 2.642, 21.981], [5.879, 6.11, 19.795], [4.403, 0.904, 19.355], [5.317, 7.78, 16.175], [9.994, 4.394, 21.495], [0.647, 2.78, 19.8], [9.993, 0.893, 21.499], [4.792, 2.645, 23.458], [3.811, 7.293, 17.425], [4.742, 0.896, 21.503], [0.91, 6.142, 21.981], [4.562, 9.534, 15.418], [4.312, 6.874, 14.779], [8.68, 9.588, 19.801], [9.991, 7.893, 21.496], [2.022, 7.894, 21.701], [0.799, 2.635, 16.116], [10.04, 2.645, 23.455], [7.6, 9.643, 23.505], [7.6, 6.138, 23.51], [7.298, 6.057, 18.177], [6.157, 9.642, 21.983], [0.677, 9.596, 19.916], [0.719, 6.21, 19.745], [2.35, 2.642, 23.517], [10.084, 7.982, 19.398], [7.32, 9.601, 18.45], [3.401, 9.641, 18.798], [2.351, 9.643, 23.516], [0.761, 4.515, 17.881], [3.495, 7.892, 23.093], [7.272, 0.892, 21.69], [4.742, 4.4, 21.506], [2.022, 0.892, 21.703], [6.779, 1.897, 15.953], [0.909, 2.642, 21.985], [5.794, 9.647, 19.905], [7.098, 2.533, 18.096], [8.651, 6.114, 19.624], [10.041, 9.638, 23.456], [8.746, 7.889, 23.082], [1.942, 2.723, 18.109], [7.599, 2.64, 23.504], [2.127, 6.162, 18.007], [4.503, 7.878, 19.394], [0.908, 9.641, 21.984], [10.337, 4.709, 15.95], [7.272, 4.392, 21.691], [8.589, 2.849, 19.33], [7.342, 9.366, 16.055], [3.267, 4.402, 17.83], [7.269, 7.89, 21.698], [3.495, 4.392, 23.092], [10.041, 6.14, 23.452], [8.745, 4.39, 23.08], [3.35, 6.195, 19.654], [1.036, 0.871, 18.178], [4.792, 6.143, 23.467], [9.501, 4.196, 14.269], [2.349, 6.143, 23.512], [4.548, 4.386, 19.371], [8.799, 4.731, 17.362], [7.011, 6.646, 16.109], [4.794, 9.645, 23.462], [6.155, 6.14, 21.989], [2.723, 6.005, 14.271], [6.11, 7.928, 18.114], [1.12, 8.042, 17.84], [0.277, 7.561, 13.927], [3.324, 2.615, 19.692], [9.784, 0.365, 15.603], [1.714, 5.572, 15.741], [8.673, 7.956, 17.835], [3.759, 8.576, 13.985], [8.461, 7.826, 15.971], [9.948, 0.856, 19.444], [2.107, 7.821, 13.89], [8.094, 0.614, 15.938], [9.898, 6.867, 15.444], [1.838, 9.79, 17.64], [4.926, 0.933, 16.105], [4.991, 8.527, 12.676], [3.634, 1.615, 17.387], [8.399, 0.798, 17.858], [6.058, 5.363, 12.712]]}, "run_times": ["melt and quench of 2 cells with the learned potential PET-MAD, 64 runs (164 atoms): 2,055 to 5,384 s each on 4 vCPUs (AMD EPYC, Intel Xeon).", "r²SCAN relaxation, 128 runs (164 atoms): 103 to 858 s each on 16 vCPUs (AMD EPYC, Intel Xeon).", "HSE06 single point, 4 runs (164 atoms): 388 to 704 s each on 16 vCPUs (AMD EPYC, Intel Xeon)."]}